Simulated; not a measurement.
{"formula": "BaS4O13", "space_group": "C2/c", "property": "elastic stiffness", "method": {"name": "r²SCAN, from the stresses under strains of about 1% with the atoms relaxed, at 0 K", "program": "dft", "known_error": "In our tests of r²SCAN on semiconductors and insulators without moments, the bulk modulus was typically 6% from the measured one (167 crystals), and the shear modulus 4%, mostly too high (57)."}, "notes": ["The constants are the independent ones, in Voigt's notation, with x along a and y in the plane of a and b.", "The first three moduli are a polycrystal's, as Hill's means of Reuss's and Voigt's bounds, and they give the sound speeds and the Debye temperature. The hydrostatic bulk modulus is a single crystal's, in the limit of zero pressure. The minimum conductivity is Cahill's estimate of what vibrations alone would carry in the same solid fully disordered, at high temperature, and isn't the crystal's.", "An elastically stable crystal can still have unstable vibrations.", "The remaining notes are on the crystal's structure and ground state.", "The gap in r²SCAN is typically 20 to 30% too narrow, by our tests."], "structure": {"cell": {"a": 9.312, "b": 11.847, "c": 9.63, "beta": 98.3}, "sites": [["Ba", "4e", 0, 0.1968, 0.25], ["S", "8f", 0.0964, 0.3274, 0.8821], ["S", "8f", 0.243, 0.0446, 0.5755], ["O", "4e", 0, 0.6092, 0.25], ["O", "8f", 0.0024, 0.2603, 0.9527], ["O", "8f", 0.1292, 0.0152, 0.1293], ["O", "8f", 0.1399, 0.4313, 0.9713], ["O", "8f", 0.157, 0.3938, 0.3257], ["O", "8f", 0.2097, 0.0919, 0.4377], ["O", "8f", 0.2152, 0.2743, 0.8302]], "relaxed_in": "r²SCAN", "starting_structure": "a calculated one from the Materials Project"}, "values": {"bulk_modulus_GPa": 21.7, "shear_modulus_GPa": 12.5, "young_modulus_GPa": 31.4, "poisson_ratio": 0.26, "elastically_stable": true, "elastic_constants_GPa": {"C11": 34.1, "C12": 10.8, "C13": 21.8, "C22": 30.3, "C23": 21.0, "C33": 42.4, "C44": 12.4, "C55": 19.5, "C66": 19.7, "C15": 6.5, "C25": 5.3, "C35": 8.3, "C46": 4.1}, "density_g_per_cm3": 2.99, "hydrostatic_bulk_modulus_GPa": 19.6, "bulk_modulus_bounds_GPa": [19.6, 23.8], "shear_modulus_bounds_GPa": [11.1, 13.9], "universal_anisotropy_index": 1.5, "bulk_over_shear_modulus": 1.74, "young_moduli_along_x_y_z_GPa": [22.6, 19.8, 20.7], "linear_compressibilities_along_x_y_z_per_TPa": [22.7, 26.3, 1.92], "longitudinal_sound_speed_km_per_s": 3.58, "transverse_sound_speed_km_per_s": 2.04, "mean_sound_speed_km_per_s": 2.27, "debye_temperature_K": 277, "minimum_lattice_thermal_conductivity_W_per_m_K": 0.71}, "ground_state": {"method": "r²SCAN", "program": "dft", "energy_above_hull_meV_per_atom": 0, "magnetic_order": "none"}, "run_times": {"this_property": ["r²SCAN relaxation in a fixed cell for the elastic constants, 9 runs (36 atoms, 45 k-points): from 16 s (5 steps) to 72 s (11 steps) on 16 vCPUs (AMD EPYC), summing to 7.3 min."]}}